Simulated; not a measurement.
{"formula": "Zn3SnS2F6", "space_group": "P-3m1", "property": "dielectric response", "method": {"name": "r²SCAN perturbation theory, at 0 K", "program": "dft", "known_error": "In our tests against measurements, in r²SCAN, electronic permittivities of main-group and closed-shell compounds were typically 4% too high (65 crystals)."}, "notes": ["The indices and the reflectance, at normal incidence, hold well below the gap and above the vibrations, and the polarisability is by Clausius and Mossotti's relation. A single permittivity is a mean over directions, and the single index and the reflectance follow from the mean electronic permittivity. The principal indices are listed lowest first, and the birefringence is their spread.", "Tensors have x along a and y in the plane of a and b, and a Born tensor is that of the atom at its site's listed position, with a row for each direction of the field.", "The listed frequencies are harmonic, at Γ and transverse, with each degenerate set given once, and a negative one is imaginary. Stability away from Γ wasn't calculated.", "The values leave out spin–orbit coupling.", "The remaining notes are on the crystal's structure and ground state.", "The gap of a halide in r²SCAN is typically 25 to 35% too narrow, by our tests."], "caution": "Some of these results are doubtful; see the notes after them.", "structure": {"cell": {"a": 6.618, "c": 4.778}, "sites": [["Zn", "3e", 0.5, 0, 0], ["Sn", "1b", 0, 0, 0.5], ["S", "2d", "1/3", "2/3", 0.2345], ["F", "6i", 0.1413, 0.8587, 0.741]], "relaxed_in": "r²SCAN", "starting_structure": "a calculated one from the Alexandria database"}, "values": {"static_permittivity": null, "electronic_permittivity": 3.29, "ionic_permittivity": null, "refractive_index": 1.81, "principal_refractive_indices": [1.735, 1.852, 1.852], "birefringence": 0.117, "reflectance_below_the_gap": 0.084, "electronic_polarisability_Å3_per_formula_unit": 18.7, "static_permittivity_tensor": null, "electronic_permittivity_tensor": [[3.43, 0, 0], [0, 3.43, 0], [0, 0, 3.01]], "born_charges_e": [{"site": "Zn", "mean": 1.83, "tensor": [[1.83, 0, 0], [0, 2.21, -0.37], [0, 0.08, 1.46]]}, {"site": "Sn", "mean": 4.26, "tensor": [[4.29, 0, 0], [0, 4.29, 0], [0, 0, 4.22]]}, {"site": "S", "mean": -0.99, "tensor": [[-1.16, 0, 0], [0, -1.16, 0], [0, 0, -0.64]]}, {"site": "F", "mean": -1.3, "tensor": [[-1.39, 0.08, -0.46], [0.08, -1.29, 0.27], [-0.45, 0.26, -1.22]]}], "infrared_active_frequencies_cm-1": [-52, 96, 105, 125, 165, 194, 203, 246, 401, 414, 504, 506], "permittivity_that_each_adds": null, "other_optical_frequencies_cm-1": [-75, 126, 135, 188, 220, 248, 286, 334, 427, 539], "highest_polar_longitudinal_frequency_cm-1": 547}, "ground_state": {"method": "r²SCAN", "program": "dft", "energy_above_hull_meV_per_atom": 75, "magnetic_order": "none"}, "notes_on_the_results": {"notes": ["The static permittivity is too unsure to count as a result. A vibration at Γ is imaginary, at 75i cm⁻¹, so in r²SCAN the crystal would distort, unless zero-point motion or heat holds it. The ions' response holds only at a minimum. Moving the atoms along the vibration at 75i cm⁻¹ would lower the space group to P321. From the electrons and the real vibrations alone, the static permittivity would be 9.48 in the plane of a and b and 9.01 along c, with a mean of 9.32. That leaves out a polar vibration that came out imaginary or at zero, so a real crystal's value may be far higher for a field along that vibration's dipole.", "The lowest optical vibration's kinetic energy is 98% Zn, and the highest one's 100% F.", "The structure's symmetry forbids piezoelectricity."]}, "run_times": {"this_property": ["r²SCAN DFPT Γ-point phonons, permittivity and Born charges with their ground state (12 atoms, 60 k-points, further k-points of its own for the field's response): 19 s on 16 vCPUs (AMD EPYC)."]}}